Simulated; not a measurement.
{"formula": "Na2RaSn", "space_group": "Pmmn", "property": "electric field gradients and quadrupole couplings", "method": {"name": "r²SCAN", "program": "dft", "known_error": "In our tests on 74 crystals, 83 quadrupole couplings of various elements lay typically 10% from the measured ones, and within 25% four times in five, though small ones can be far off."}, "notes": ["The gradients are for atoms at rest. Vzz is the tensor's principal value of largest size. A coupling is the size of eQVzz/h, for the isotope's tabulated quadrupole moment Q (Stone, IAEA, INDC(NDS)-0833, 2021).", "Spin–orbit coupling is left out, which can move the gradients at and beside Sn. In our tests it moved some heavy elements' by next to nothing, and Bi's in Bi₂Se₃ by over half.", "We haven't compared a gradient at Ra with measurement, so the known error doesn't cover it.", "The remaining notes are on the crystal's structure and ground state.", "Nearly all the compounds of Ra from which the hull is built are copies of like elements' compounds, so a missing competing phase is likelier than usual."], "caution": "Some of these results are doubtful; see the notes after them.", "values": {"sites": {"Na": {"Vzz_1e21_V_per_m2": 1.57, "asymmetry": 0.27, "Vzz_axis": "at 44° to its shortest bond (to Na)", "isotope": "23Na", "quadrupole_coupling_size_MHz": 3.95, "highest_NQR_line_MHz": 2.0}, "Ra": {"Vzz_1e21_V_per_m2": -9.83, "asymmetry": 0.07}, "Sn": {"Vzz_1e21_V_per_m2": 5.88, "asymmetry": 0.09}}}, "structure": {"origin_choice": 2, "cell": {"a": 5.56, "b": 7.045, "c": 7.712}, "sites": [["Na", "4e", 0.25, 0.0236, 0.0997], ["Ra", "2a", 0.25, 0.25, 0.5669], ["Sn", "2b", 0.25, 0.75, 0.7568]], "relaxed_in": "r²SCAN", "starting_structure": "a guess, made by putting other elements into another crystal's structure, with its cell estimated from like compounds, by learned potentials and a fit to DFT's volumes"}, "ground_state": {"method": "r²SCAN", "program": "dft", "energy_above_hull_meV_per_atom": 0, "magnetic_order": "none"}, "notes_on_the_results": {"notes": ["At Ra and Sn, a coarser mesh of k-points may change the gradient by up to a quarter, or by 0.04 × 10²¹ V/m² where it is small.", "The remaining notes are on the crystal's structure and ground state.", "The ground state's bands, in r²SCAN, touch or overlap only slightly, and that functional can close a real gap."]}, "run_times": {"this_property": ["r²SCAN single point with electric field gradients, 2 runs (8 atoms): 20 s (630 k-points) and 45 s (1,386 k-points) on 16 vCPUs (Intel Xeon)."]}}